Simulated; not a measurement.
{"formula": "RbBe2P3O10", "space_group": "C2/c", "property": "orbital make-up of the electronic states", "method": {"name": "r²SCAN, with Löwdin's projections of the states", "program": "our DFT code", "known_error": "In our tests on 61 crystals, our DFT code and VASP agreed within 0.05 eV on a centre and 1 point on a share nine times in ten, but another choice of orbitals often changes a share by 10 to 60% of itself, and typically moves a centre by 0.1 eV, or by 0.3 for an early metal's d and 0.7 for a metal's p."}, "notes": ["Our DFT code projects the states on free atoms' orbitals, made orthogonal by Löwdin's method, and our own script averages over energy, so counts and shares are approximate.", "A shell's centre is the mean energy of the middle 80% of its filled states, over all its element's atoms, and its marks are the means around their 10% and 90% points. Its count includes its share of the bonds, so a formally empty shell has one too.", "What a shell has below the lowest energy that is counted, as in the 2s bands of N, O and F, is left out, so its count can be short.", "Energies are from the valence-band top, and states are counted down to −12 eV, or −17 for Rb 4p. A shell may have gaps between its marks, so its centre is a mean and needn't be a level. Weight in a distant band can pull a mark far out, and the centre too.", "The shares of the highest filled and the lowest empty state are means over any states that are degenerate with them. Those within 0.3 eV can differ, since a flatter band nearby can outweigh that state.", "These states are calculated without spin–orbit coupling, which would split Rb 4p.", "The remaining notes are on the crystal's structure and ground state.", "The gap in r²SCAN is typically 20 to 30% too narrow, by our tests."], "caution": "Some of these results are doubtful; see the notes after them.", "structure": {"cell": {"a": 12.213, "b": 8.715, "c": 8.956, "beta": 117.4}, "sites": [["Rb", "4e", 0, 0.2001, 0.25], ["Be", "8f", 0.2438, 0.0438, 0.0623], ["P", "4e", 0, 0.6188, 0.25], ["P", "8f", 0.1828, 0.1849, 0.7467], ["O", "8f", 0.0486, 0.2709, 0.6523], ["O", "8f", 0.106, 0.4727, 0.8763], ["O", "8f", 0.1707, 0.0675, 0.8625], ["O", "8f", 0.1955, 0.115, 0.6018], ["O", "8f", 0.2246, 0.1893, 0.1629]], "relaxed_in": "r²SCAN", "starting_structure": "a measured one from the Crystallography Open Database"}, "values": {"filled_shells": {"Rb 4p": {"electrons_per_atom": 6.0, "centre_eV": -7.83, "lower_mark_eV": -7.9, "upper_mark_eV": -7.5}, "P 3p": {"electrons_per_atom": 1.1, "centre_eV": -5.38, "lower_mark_eV": -8.7, "upper_mark_eV": -2.2}, "O 2p": {"electrons_per_atom": 5.0, "centre_eV": -2.86, "lower_mark_eV": -6.8, "upper_mark_eV": -0.6}}, "shares_within_0.3_eV_of_the_valence_band_top_percent": {"O 2p": 98, "the rest": 2}, "shares_within_0.3_eV_of_the_conduction_band_bottom_percent": {"O 2p": 3, "the rest": 96}, "shares_of_the_highest_filled_state_percent": {"O 2p": 98, "the rest": 1}, "shares_of_the_lowest_empty_state_percent": {"O 2p": 2, "the rest": 98}}, "ground_state": {"method": "r²SCAN", "program": "our DFT code", "energy_above_hull_meV_per_atom": 0, "magnetic_order": "none"}, "notes_on_the_results": {"notes": ["The highest energy at which Rb 4p holds most of the states is −7.76 eV, and the next band begins 0.05 eV above that.", "The rest of the states lies in shells that aren't named, such as most elements' outer s, or in no orbital, as between the atoms. At the conduction-band bottom it is so large that the named shells are a poor description. Most metals' empty p shells aren't projected on, so their neighbours' counts and shares take in part of that weight."]}, "run_times": {"this_property": ["Our DFT code, r²SCAN single point with density of states (32 atoms, 4×4×4 k-mesh, 448-point k-mesh for the density of states): 48 s on 16 vCPUs (AMD EPYC)."]}}